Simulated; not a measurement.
{"material": "amorphous Sc₀.₇Ta₀.₃O₁.₈ on Si", "family": "amorphous insulators on silicon, germanium and other cubic channels", "design": {"channel": "Si", "host": "Sc", "guest": "Ta", "share": 0.3, "nitrogen": 0}, "what": "one periodic stack of amorphous Sc₀.₇Ta₀.₃O₁.₈ and Si(001), with two interfaces", "formula": "Sc28Ta12O88Si88", "method": "A stack is periodic, with two abrupt interfaces on Si(001), and has no native oxide, interlayer, hydrogen or fixed charge. The insulator has just enough extra anions to take the electrons of the faces' cut bonds. The insulator was melted and quenched between the faces by the learned potential PET-MAD, with every mass set to 25 u, under restraints that keep the channel whole, its back bonds free of anions, the anions apart and the film unpolarised. Then r²SCAN relaxed it for up to about eight steps at one k-point, with the channel's inner planes held, and lined up the two sides by the potentials at their atoms. The insulator's edges are medians over 6 cells of the glass alone, which PET-MAD quenched and r²SCAN relaxed. They are from PBE0 with 1/ε∞ of exact exchange, in one snapshot of PET-MAD's zero-point and 300 K vibrations. The channel's edges are HSE06's at r²SCAN's lattice, with the valence edge raised as spin–orbit coupling raises r²SCAN's. The code is our DFT code, but for the channel's lattice and spin–orbit shift and the glass's ε∞, which are VASP's.", "check_against_measurements": {"summary": "This method failed its check, against internal photoemission from one group on 12 channels and photoemission from seven groups on silicon. Between channels, a change in the insulator's conduction edge over the channel's valence edge was 0.68 eV off (root mean square), where 0.5 was allowed and predicting no change gives 0.70. A change of insulator was 0.69 eV off for electrons, against 0.64, and 0.87 for holes, against 0.92. Without silica, both were about twice as far off as predicting no change. Against internal photoemission, the conduction edges of insulators other than silica lay 0.5 eV too low on silicon, on average, and 0.5 eV too high on germanium. Barriers for holes were 0.7 eV too high on average, and Al₂O₃'s and HfO₂'s on silicon 0.9 to 2.3 eV too high. Nine of the alloy channels weren't compared, SiGe among them. The channel's gap, which the barrier for electrons subtracts, is unchecked, as are the density, the permittivity and the bonds.", "properties": {}}, "caveats": ["The potential feels no long-range field, and it sets where the ions near the interface end up, and so the interface's dipole. Melting eight pairs again in r²SCAN moved their mean barriers by up to 0.7 eV, and the standard errors leave that out.", "A stack has a gap if r²SCAN gives it over 0.3 eV at its one k-point. The others are averaged in, and the mean is unsound if they are the majority.", "By our own rule, a cell is partly crystallised if its cations' strongest Bragg peak is over half a perfect crystal's. Glassy ones have 0.15 to 0.4 of it, and some lie between.", "The hybrid's gaps of these glasses can miss those of real films by about 2 eV either way. Silica's is 9.9 eV against a measured 8.9 (Afanas'ev and Stesmans, 2000)."], "against_photoemission": "This very pair wasn't compared. In the check's Sc₂O₃ on Si, the insulator's conduction edge over the channel's valence edge is 0.33 eV below one group's measured value, and the barrier for holes is 0.51 eV above what follows from that group's gap of the insulator. This design may miss by another amount.", "this_stack": {"electron_barrier_ev": 1.235, "hole_barrier_ev": 3.494, "r2scan_gap_at_one_k_point_ev": 1.158}, "mean_of_all_stacks": {"electron_barrier_ev": 1.297, "hole_barrier_ev": 3.435, "percent_with_a_gap": 100.0}, "partly_crystallised": false, "strongest_bragg_peak_of_the_cations": 0.282, "mean_atom_of_the_channel_faces": {"bonds_to_insulator_anions": 2.0, "bonds_to_insulator_cations": 0.0, "bonds_along_the_face": 0.0, "share_with_under_four_bonds": 0.0}, "largest_force_left_ev_angstrom": 0.122, "quench_ps": 14.4, "structure_from_learned_potential": {"lattice_angstrom": [[10.88, 0.0, 0.0], [0.0, 10.88, 0.0], [0.0, 0.0, 30.816]], "sites_fractional": [["Si", 0.9563, 0.9922, 0.4479], ["Si", 0.2799, 0.2621, 0.4423], ["Si", 0.0345, 0.5359, 0.4435], ["Si", 0.2346, 0.746, 0.4386], ["Si", 0.5264, 0.0278, 0.4434], ["Si", 0.7237, 0.2444, 0.443], ["Si", 0.4677, 0.4917, 0.4481], ["Si", 0.781, 0.7592, 0.4398], ["Si", 0.1278, 0.3737, 0.4022], ["Si", 0.3836, 0.1261, 0.3963], ["Si", 0.116, 0.8914, 0.4016], ["Si", 0.3737, 0.6293, 0.3976], ["Si", 0.6195, 0.3905, 0.4012], ["Si", 0.864, 0.1303, 0.3984], ["Si", 0.6293, 0.8744, 0.4006], ["Si", 0.89, 0.6272, 0.395], ["Si", 0.0002, 0.2517, 0.3558], ["Si", 0.25, 0.0027, 0.3548], ["Si", 0.0071, 0.7594, 0.3527], ["Si", 0.2491, 0.4986, 0.3543], ["Si", 0.5051, 0.257, 0.3536], ["Si", 0.7482, 0.9995, 0.3534], ["Si", 0.5029, 0.7522, 0.3547], ["Si", 0.7523, 0.5029, 0.3547], ["Si", 0.125, 0.125, 0.3089], ["Si", 0.375, 0.375, 0.3089], ["Si", 0.125, 0.625, 0.3089], ["Si", 0.375, 0.875, 0.3089], ["Si", 0.625, 0.125, 0.3089], ["Si", 0.875, 0.375, 0.3089], ["Si", 0.625, 0.625, 0.3089], ["Si", 0.875, 0.875, 0.3089], ["Si", 0.0, 0.0, 0.2648], ["Si", 0.25, 0.25, 0.2648], ["Si", 0.0, 0.5, 0.2648], ["Si", 0.25, 0.75, 0.2648], ["Si", 0.5, 0.0, 0.2648], ["Si", 0.75, 0.25, 0.2648], ["Si", 0.5, 0.5, 0.2648], ["Si", 0.75, 0.75, 0.2648], ["Si", 0.125, 0.375, 0.2207], ["Si", 0.375, 0.125, 0.2207], ["Si", 0.125, 0.875, 0.2207], ["Si", 0.375, 0.625, 0.2207], ["Si", 0.625, 0.375, 0.2207], ["Si", 0.875, 0.125, 0.2207], ["Si", 0.625, 0.875, 0.2207], ["Si", 0.875, 0.625, 0.2207], ["Si", 0.0, 0.25, 0.1765], ["Si", 0.25, 0.0, 0.1765], ["Si", 0.0, 0.75, 0.1765], ["Si", 0.25, 0.5, 0.1765], ["Si", 0.5, 0.25, 0.1765], ["Si", 0.75, 0.0, 0.1765], ["Si", 0.5, 0.75, 0.1765], ["Si", 0.75, 0.5, 0.1765], ["Si", 0.125, 0.125, 0.1324], ["Si", 0.375, 0.375, 0.1324], ["Si", 0.125, 0.625, 0.1324], ["Si", 0.375, 0.875, 0.1324], ["Si", 0.625, 0.125, 0.1324], ["Si", 0.875, 0.375, 0.1324], ["Si", 0.625, 0.625, 0.1324], ["Si", 0.875, 0.875, 0.1324], ["Si", 0.0098, 0.9899, 0.0896], ["Si", 0.2638, 0.2395, 0.0902], ["Si", 0.9959, 0.5044, 0.0878], ["Si", 0.2503, 0.7506, 0.0869], ["Si", 0.5039, 0.9985, 0.0841], ["Si", 0.747, 0.2522, 0.0887], ["Si", 0.4996, 0.4993, 0.0884], ["Si", 0.7498, 0.7504, 0.0849], ["Si", 0.1387, 0.3758, 0.0546], ["Si", 0.3845, 0.1258, 0.0379], ["Si", 0.1285, 0.8683, 0.0392], ["Si", 0.3767, 0.6263, 0.0442], ["Si", 0.6222, 0.3751, 0.043], ["Si", 0.8828, 0.123, 0.0524], ["Si", 0.6288, 0.8775, 0.0364], ["Si", 0.874, 0.6242, 0.0383], ["Si", 0.032, 0.2331, 0.0156], ["Si", 0.2298, 0.0235, 0.9977], ["Si", 0.9811, 0.767, 0.9921], ["Si", 0.2634, 0.4784, 0.0054], ["Si", 0.4824, 0.2827, 0.992], ["Si", 0.7938, 0.9938, 0.0021], ["Si", 0.5147, 0.722, 0.9955], ["Si", 0.7219, 0.5149, 0.9971], ["O", 0.944, 0.0842, 0.7342], ["O", 0.312, 0.7275, 0.5603], ["O", 0.7952, 0.6158, 0.5645], ["O", 0.8967, 0.5776, 0.6624], ["Sc", 0.0551, 0.1497, 0.7827], ["O", 0.9407, 0.2871, 0.6739], ["O", 0.407, 0.6993, 0.7423], ["O", 0.2046, 0.4607, 0.5282], ["Sc", 0.5274, 0.0248, 0.7531], ["O", 0.0702, 0.5278, 0.7423], ["O", 0.826, 0.5643, 0.7535], ["O", 0.9198, 0.3742, 0.5562], ["O", 0.7588, 0.3366, 0.7299], ["O", 0.9727, 0.5095, 0.4907], ["Sc", 0.96, 0.9477, 0.854], ["Ta", 0.5638, 0.3232, 0.8811], ["Ta", 0.3609, 0.378, 0.6363], ["Sc", 0.2175, 0.7121, 0.6201], ["Sc", 0.9202, 0.461, 0.7068], ["Sc", 0.7414, 0.759, 0.8499], ["Ta", 0.0752, 0.4502, 0.5661], ["O", 0.4497, 0.1972, 0.7437], ["Sc", 0.8316, 0.2778, 0.9395], ["O", 0.3221, 0.5403, 0.6135], ["Ta", 0.3946, 0.8611, 0.5299], ["O", 0.4293, 0.9792, 0.7001], ["O", 0.9845, 0.31, 0.9734], ["O", 0.6287, 0.8892, 0.7832], ["O", 0.0977, 0.8034, 0.864], ["O", 0.548, 0.45, 0.748], ["O", 0.0029, 0.6127, 0.8206], ["O", 0.1204, 0.2182, 0.5679], ["O", 0.3696, 0.9103, 0.78], ["Sc", 0.2782, 0.121, 0.7023], ["O", 0.6999, 0.0905, 0.7413], ["Sc", 0.81, 0.4946, 0.5147], ["O", 0.4716, 0.9761, 0.4885], ["O", 0.1893, 0.9484, 0.7148], ["O", 0.1902, 0.2174, 0.834], ["Sc", 0.6936, 0.0341, 0.9073], ["O", 0.3757, 0.3864, 0.9915], ["O", 0.3391, 0.8431, 0.646], ["Sc", 0.8831, 0.187, 0.53], ["O", 0.7568, 0.4337, 0.955], ["O", 0.1696, 0.7554, 0.7719], ["Sc", 0.2905, 0.1868, 0.5479], ["O", 0.694, 0.3755, 0.8277], ["O", 0.8137, 0.8576, 0.5896], ["O", 0.7125, 0.2137, 0.8868], ["O", 0.7995, 0.9053, 0.8848], ["O", 0.0632, 0.6114, 0.5849], ["O", 0.309, 0.9846, 0.8635], ["O", 0.1189, 0.3855, 0.6224], ["Ta", 0.0415, 0.2196, 0.625], ["Ta", 0.2287, 0.8545, 0.8166], ["O", 0.9182, 0.8385, 0.7256], ["Sc", 0.2603, 0.5467, 0.732], ["O", 0.6249, 0.1366, 0.4569], ["O", 0.6345, 0.6295, 0.8072], ["O", 0.8666, 0.8719, 0.4614], ["Sc", 0.9755, 0.6976, 0.7634], ["Sc", 0.4551, 0.6531, 0.8902], ["O", 0.8821, 0.0869, 0.8188], ["O", 0.3761, 0.3372, 0.5724], ["O", 0.1213, 0.1044, 0.6575], ["O", 0.0455, 0.0653, 0.8959], ["Sc", 0.1044, 0.3768, 0.9257], ["O", 0.5467, 0.7975, 0.5451], ["O", 0.1197, 0.1251, 0.9959], ["O", 0.3517, 0.0014, 0.5663], ["Sc", 0.8498, 0.2634, 0.8383], ["O", 0.744, 0.6738, 0.4823], ["Sc", 0.4044, 0.9116, 0.9142], ["O", 0.6015, 0.987, 0.6201], ["Sc", 0.091, 0.457, 0.8085], ["Sc", 0.4976, 0.7649, 0.7974], ["O", 0.3583, 0.1841, 0.6448], ["Sc", 0.9168, 0.6928, 0.6161], ["Ta", 0.2014, 0.1166, 0.8843], ["O", 0.8471, 0.6452, 0.8841], ["O", 0.7408, 0.0817, 0.5486], ["Ta", 0.8109, 0.1758, 0.7004], ["O", 0.679, 0.1984, 0.6633], ["O", 0.6202, 0.62, 0.9818], ["O", 0.9063, 0.1471, 0.5965], ["O", 0.2309, 0.2473, 0.9211], ["O", 0.2662, 0.9934, 0.9474], ["O", 0.052, 0.8111, 0.6367], ["O", 0.5603, 0.7833, 0.8683], ["Sc", 0.5714, 0.3075, 0.7054], ["O", 0.8845, 0.8828, 0.9851], ["O", 0.4878, 0.5394, 0.4977], ["Ta", 0.7623, 0.0176, 0.6044], ["O", 0.5198, 0.3974, 0.6526], ["O", 0.8773, 0.8227, 0.8091], ["O", 0.4538, 0.255, 0.8444], ["O", 0.8507, 0.0269, 0.6618], ["O", 0.3755, 0.3742, 0.4535], ["O", 0.7805, 0.3069, 0.4879], ["Ta", 0.0168, 0.655, 0.8832], ["Sc", 0.3302, 0.2792, 0.7905], ["O", 0.1119, 0.5086, 0.8797], ["O", 0.94, 0.3193, 0.8904], ["O", 0.5258, 0.2762, 0.9403], ["O", 0.1388, 0.6391, 0.4551], ["O", 0.9742, 0.319, 0.795], ["O", 0.2943, 0.4049, 0.6927], ["O", 0.7763, 0.0933, 0.9617], ["O", 0.0211, 0.7131, 0.9448], ["O", 0.2008, 0.207, 0.7497], ["O", 0.2241, 0.6862, 0.6877], ["Sc", 0.4274, 0.0048, 0.63], ["O", 0.3023, 0.808, 0.4801], ["Ta", 0.687, 0.4867, 0.7789], ["Sc", 0.8196, 0.9527, 0.7659], ["Sc", 0.0166, 0.9372, 0.6836], ["O", 0.1117, 0.9857, 0.8108], ["O", 0.3412, 0.7328, 0.8451], ["O", 0.9732, 0.0725, 0.4916], ["Ta", 0.314, 0.8246, 0.7098], ["Sc", 0.7229, 0.7642, 0.54], ["O", 0.2536, 0.1919, 0.4873], ["Sc", 0.3634, 0.5291, 0.5475], ["O", 0.1827, 0.5053, 0.9632], ["O", 0.44, 0.7478, 0.9489], ["O", 0.533, 0.0134, 0.9279], ["O", 0.522, 0.4868, 0.8852], ["O", 0.2703, 0.4498, 0.7898]]}, "structure_after_r2scan": {"lattice_angstrom": [[10.88, 0.0, 0.0], [0.0, 10.88, 0.0], [0.0, 0.0, 30.816]], "sites_fractional": [["Si", 0.9608, 0.9823, 0.4427], ["Si", 0.2755, 0.2604, 0.4416], ["Si", 0.0299, 0.5352, 0.4441], ["Si", 0.2345, 0.7401, 0.4373], ["Si", 0.5232, 0.0253, 0.4415], ["Si", 0.7286, 0.2328, 0.442], ["Si", 0.4695, 0.4836, 0.4478], ["Si", 0.7767, 0.7568, 0.4379], ["Si", 0.1235, 0.3723, 0.4031], ["Si", 0.3803, 0.1251, 0.3959], ["Si", 0.1192, 0.8851, 0.3997], ["Si", 0.3746, 0.6231, 0.3979], ["Si", 0.623, 0.3843, 0.4023], ["Si", 0.8652, 0.1238, 0.3963], ["Si", 0.6253, 0.8715, 0.3999], ["Si", 0.8864, 0.6233, 0.3948], ["Si", 0.9991, 0.2504, 0.3552], ["Si", 0.2498, 0.0013, 0.3537], ["Si", 0.0054, 0.7557, 0.3522], ["Si", 0.247, 0.4963, 0.3545], ["Si", 0.5042, 0.2555, 0.3537], ["Si", 0.7456, 0.9962, 0.3525], ["Si", 0.5001, 0.749, 0.3542], ["Si", 0.7502, 0.4995, 0.3543], ["Si", 0.125, 0.125, 0.3089], ["Si", 0.375, 0.375, 0.3089], ["Si", 0.125, 0.625, 0.3089], ["Si", 0.375, 0.875, 0.3089], ["Si", 0.625, 0.125, 0.3089], ["Si", 0.875, 0.375, 0.3089], ["Si", 0.625, 0.625, 0.3089], ["Si", 0.875, 0.875, 0.3089], ["Si", 0.0, 0.0, 0.2648], ["Si", 0.25, 0.25, 0.2648], ["Si", 0.0, 0.5, 0.2648], ["Si", 0.25, 0.75, 0.2648], ["Si", 0.5, 0.0, 0.2648], ["Si", 0.75, 0.25, 0.2648], ["Si", 0.5, 0.5, 0.2648], ["Si", 0.75, 0.75, 0.2648], ["Si", 0.125, 0.375, 0.2207], ["Si", 0.375, 0.125, 0.2207], ["Si", 0.125, 0.875, 0.2207], ["Si", 0.375, 0.625, 0.2207], ["Si", 0.625, 0.375, 0.2207], ["Si", 0.875, 0.125, 0.2207], ["Si", 0.625, 0.875, 0.2207], ["Si", 0.875, 0.625, 0.2207], ["Si", 0.0, 0.25, 0.1765], ["Si", 0.25, 0.0, 0.1765], ["Si", 0.0, 0.75, 0.1765], ["Si", 0.25, 0.5, 0.1765], ["Si", 0.5, 0.25, 0.1765], ["Si", 0.75, 0.0, 0.1765], ["Si", 0.5, 0.75, 0.1765], ["Si", 0.75, 0.5, 0.1765], ["Si", 0.125, 0.125, 0.1324], ["Si", 0.375, 0.375, 0.1324], ["Si", 0.125, 0.625, 0.1324], ["Si", 0.375, 0.875, 0.1324], ["Si", 0.625, 0.125, 0.1324], ["Si", 0.875, 0.375, 0.1324], ["Si", 0.625, 0.625, 0.1324], ["Si", 0.875, 0.875, 0.1324], ["Si", 0.0089, 0.9905, 0.0893], ["Si", 0.2609, 0.2421, 0.0897], ["Si", 0.9948, 0.505, 0.0876], ["Si", 0.2481, 0.752, 0.0867], ["Si", 0.5014, 0.0002, 0.0841], ["Si", 0.7454, 0.2531, 0.0888], ["Si", 0.4974, 0.5001, 0.0882], ["Si", 0.7481, 0.7506, 0.0847], ["Si", 0.1337, 0.3752, 0.0532], ["Si", 0.38, 0.1269, 0.0371], ["Si", 0.1252, 0.8684, 0.0378], ["Si", 0.3709, 0.6251, 0.0437], ["Si", 0.6197, 0.3752, 0.0426], ["Si", 0.8788, 0.122, 0.0525], ["Si", 0.6238, 0.8769, 0.0364], ["Si", 0.8703, 0.6239, 0.0377], ["Si", 0.0258, 0.2313, 0.0149], ["Si", 0.2241, 0.026, 0.9967], ["Si", 0.9736, 0.7682, 0.992], ["Si", 0.2581, 0.4784, 0.004], ["Si", 0.4767, 0.2856, 0.993], ["Si", 0.7882, 0.9925, 0.0027], ["Si", 0.508, 0.7214, 0.9954], ["Si", 0.7159, 0.517, 0.9967], ["O", 0.9236, 0.0899, 0.7334], ["O", 0.315, 0.722, 0.559], ["O", 0.8051, 0.6314, 0.5605], ["O", 0.8886, 0.5753, 0.663], ["Sc", 0.038, 0.1481, 0.7831], ["O", 0.9104, 0.2926, 0.6704], ["O", 0.393, 0.7032, 0.7397], ["O", 0.1937, 0.461, 0.5238], ["Sc", 0.5072, 0.025, 0.752], ["O", 0.0546, 0.528, 0.7415], ["O", 0.8106, 0.5651, 0.7534], ["O", 0.9034, 0.3826, 0.5571], ["O", 0.7407, 0.3374, 0.7317], ["O", 0.9691, 0.5133, 0.4934], ["Sc", 0.9433, 0.9461, 0.8533], ["Ta", 0.5511, 0.3223, 0.8815], ["Ta", 0.3341, 0.3721, 0.6325], ["Sc", 0.2095, 0.7124, 0.6178], ["Sc", 0.9041, 0.4591, 0.7074], ["Sc", 0.7222, 0.7597, 0.8489], ["Ta", 0.054, 0.4705, 0.5573], ["O", 0.4344, 0.1994, 0.7449], ["Sc", 0.818, 0.2785, 0.9407], ["O", 0.3052, 0.5357, 0.6107], ["Ta", 0.3949, 0.8584, 0.5281], ["O", 0.4098, 0.9816, 0.6987], ["O", 0.9731, 0.3092, 0.9734], ["O", 0.6091, 0.889, 0.7829], ["O", 0.0814, 0.8033, 0.863], ["O", 0.5307, 0.4572, 0.7467], ["O", 0.9927, 0.6176, 0.8191], ["O", 0.0744, 0.1789, 0.5623], ["O", 0.3501, 0.9103, 0.7786], ["Sc", 0.2475, 0.1224, 0.6983], ["O", 0.6817, 0.0872, 0.7417], ["Sc", 0.7956, 0.5053, 0.5156], ["O", 0.464, 0.9761, 0.4865], ["O", 0.1699, 0.9511, 0.7099], ["O", 0.1771, 0.2048, 0.8343], ["Sc", 0.6824, 0.0371, 0.9078], ["O", 0.3717, 0.3902, 0.9884], ["O", 0.3274, 0.8406, 0.645], ["Sc", 0.8946, 0.1615, 0.5262], ["O", 0.7511, 0.4394, 0.9536], ["O", 0.1561, 0.7585, 0.7679], ["Sc", 0.2584, 0.1735, 0.5475], ["O", 0.6784, 0.3775, 0.8275], ["O", 0.7778, 0.8373, 0.6044], ["O", 0.7014, 0.2145, 0.8865], ["O", 0.7809, 0.9065, 0.8826], ["O", 0.057, 0.6225, 0.5838], ["O", 0.2894, 0.9777, 0.8617], ["O", 0.1043, 0.3744, 0.61], ["Ta", 0.0046, 0.228, 0.6187], ["Ta", 0.2106, 0.8529, 0.8155], ["O", 0.9001, 0.8421, 0.7243], ["Sc", 0.2398, 0.5392, 0.7285], ["O", 0.625, 0.1295, 0.4559], ["O", 0.6179, 0.6303, 0.8057], ["O", 0.8679, 0.8665, 0.4581], ["Sc", 0.9587, 0.7, 0.762], ["Sc", 0.4353, 0.6489, 0.8904], ["O", 0.8672, 0.0875, 0.8185], ["O", 0.3485, 0.3261, 0.5701], ["O", 0.087, 0.1184, 0.6537], ["O", 0.0307, 0.0627, 0.8953], ["Sc", 0.0912, 0.3787, 0.9265], ["O", 0.5519, 0.8022, 0.5414], ["O", 0.1129, 0.1259, 0.9933], ["O", 0.3376, 0.9941, 0.5647], ["Sc", 0.8359, 0.2644, 0.839], ["O", 0.739, 0.6772, 0.4818], ["Sc", 0.3941, 0.9077, 0.9111], ["O", 0.5821, 0.0146, 0.6093], ["Sc", 0.0768, 0.4597, 0.808], ["Sc", 0.4792, 0.7632, 0.7964], ["O", 0.3324, 0.1766, 0.6413], ["Sc", 0.9042, 0.6944, 0.6176], ["Ta", 0.1884, 0.1112, 0.8871], ["O", 0.8322, 0.6467, 0.8818], ["O", 0.7764, 0.997, 0.5419], ["Ta", 0.7882, 0.1796, 0.7008], ["O", 0.6478, 0.1986, 0.6676], ["O", 0.6135, 0.6209, 0.9807], ["O", 0.8542, 0.1618, 0.5932], ["O", 0.2167, 0.2499, 0.9202], ["O", 0.2575, 0.9988, 0.9451], ["O", 0.0389, 0.8169, 0.6356], ["O", 0.5387, 0.7797, 0.8676], ["Sc", 0.5457, 0.3114, 0.7057], ["O", 0.8789, 0.8849, 0.9828], ["O", 0.4885, 0.5284, 0.4982], ["Ta", 0.7492, 0.0078, 0.6032], ["O", 0.4912, 0.3925, 0.6511], ["O", 0.8591, 0.8215, 0.8077], ["O", 0.4403, 0.252, 0.8455], ["O", 0.8309, 0.033, 0.6603], ["O", 0.3743, 0.3685, 0.4533], ["O", 0.7924, 0.2833, 0.4873], ["Ta", 0.0014, 0.6547, 0.8827], ["Sc", 0.3121, 0.2719, 0.7917], ["O", 0.0934, 0.5065, 0.8784], ["O", 0.9267, 0.317, 0.8908], ["O", 0.5224, 0.2747, 0.9413], ["O", 0.134, 0.6388, 0.4549], ["O", 0.9618, 0.3204, 0.7956], ["O", 0.2596, 0.3954, 0.6883], ["O", 0.7633, 0.0925, 0.9625], ["O", 0.009, 0.7112, 0.9439], ["O", 0.184, 0.2018, 0.7495], ["O", 0.2101, 0.6827, 0.6851], ["Sc", 0.4111, 0.0059, 0.6286], ["O", 0.3028, 0.8002, 0.4791], ["Ta", 0.6709, 0.4864, 0.778], ["Sc", 0.8012, 0.9539, 0.7655], ["Sc", 0.9962, 0.9422, 0.6815], ["O", 0.0898, 0.9789, 0.8075], ["O", 0.3223, 0.7279, 0.8432], ["O", 0.9882, 0.0584, 0.4864], ["Ta", 0.2954, 0.8236, 0.7085], ["Sc", 0.7322, 0.7939, 0.5369], ["O", 0.2435, 0.1906, 0.4866], ["Sc", 0.3528, 0.5245, 0.5448], ["O", 0.179, 0.5077, 0.9612], ["O", 0.4316, 0.7484, 0.9487], ["O", 0.5157, 0.0199, 0.9203], ["O", 0.5063, 0.4856, 0.8844], ["O", 0.2536, 0.4437, 0.787]]}, "definitions": "The barrier for holes is the channel's valence edge less the insulator's, and that for electrons is the insulator's conduction edge less the channel's. By our own rule, the glass's valence edge passes over one filled level for every 20 anions, which in oxides usually puts it 0.2 to 0.7 eV under the highest, and with nitrogen can put it further. Its conduction edge passes over up to as many empty levels that are spread over fewer than ten atoms.", "run_times": ["r²SCAN and HSE06 on the channel's crystal in our DFT code (8 atoms): 26 s on 16 vCPUs (Intel Xeon).", "melt, quench and vibrations of the glass with PET-MAD, 6 runs (101 atoms): 3,150 to 4,320 s each on 4 vCPUs (AMD EPYC).", "r²SCAN relaxation of the glass in our DFT code, 6 runs (101 atoms): 267 to 1,305 s each on 16 vCPUs (AMD EPYC, Intel Xeon).", "levels of the glass in our DFT code, once with HSE06 and twice with dielectric-dependent PBE0, 6 runs (101 atoms): 251 to 356 s each on 16 vCPUs (AMD EPYC).", "melt and quench of the insulator on the channel with PET-MAD, 10 runs (216 atoms): 497 to 1,253 s each on 16 vCPUs (AMD EPYC, Intel Xeon).", "r²SCAN relaxation of the stack in our DFT code, 10 runs (216 atoms): 117 to 337 s each on 16 vCPUs (AMD EPYC, Intel Xeon)."]}